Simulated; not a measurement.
{"property": "capture of carriers at a defect's level", "host": "Hf₀.₅Zr₀.₅O₂ in hafnia's polar orthorhombic form, with Hf and Zr in alternate (001) planes", "formula": "HfZrO4", "space_group": "Pc", "defect": "S on a site of O", "symbol": "S_O", "level": "(+2/+1)", "lies_on": "site 2 of O's 4 kinds (2 Hf and 1 Zr at a mean 2.11 Å in the crystal)", "series": ["Capture at the levels of S_O in Hf₀.₅Zr₀.₅O₂ in hafnia's polar orthorhombic form, with Hf and Zr in alternate (001) planes", "Capture at the (+2/+1) level of S_O in Hf₀.₅Zr₀.₅O₂ in hafnia's polar orthorhombic form, with Hf and Zr in alternate (001) planes, alone and with a neighbouring defect", "Capture at the (+2/+1) level of defects on a site of O in Hf₀.₅Zr₀.₅O₂ in hafnia's polar orthorhombic form, with Hf and Zr in alternate (001) planes", "Capture at the (+2/+1) level of S on an anion's site, in several hosts"], "method": "Every value is calculated by DFT, and not measured, in our plane-wave PAW DFT code. Each is under its method's name: the screened hybrid HSE06; DD-r²SCAN, which is r²SCAN with a share of 1/ε∞ = 0.205 of unscreened exact exchange; the middle-range hybrid HISS; or plain r²SCAN, whose gap is too narrow. The cell has 144 sites, on r²SCAN's lattice, with one mean-value k-point and smooth cutoffs centred on 510 eV (HSE06 and HISS) and 540 eV (DD-r²SCAN and r²SCAN). Each charge's start came from a search of many sites, shapes and spins in r²SCAN and HSE06. HSE06 relaxed those starts. To find two states that a downhill path joins, one charge's structure is then given the other charge and relaxed. Each method relaxed both states at those spins, and followed each along the line through the minima, with closed shells kept unpolarised. Lower electronic states were searched for at both minima's structures, and not at the other points. The points take a looser SCF tolerance than the default, which moved a test's energy by under 0.2 meV. Where the carrier leaves its orbital on the defect, the difference of the two curves is extended as a straight line. Levels have Kumagai and Oba's correction (Phys. Rev. B 89, 195205), and count from that method's own band edges. The ions beyond the cell are added, as a second vibration that a point charge displaces, to the relaxation energies, Huang–Rhys factors, light, barriers and cross-sections. Cross-sections follow Alkauskas, Yan and Van de Walle (Phys. Rev. B 90, 075202), on each method's anharmonic curves. All take HSE06's electron–phonon coupling with the bands within 26 meV of the edge, uncorrected for the cell's charge, and a point charge's Sommerfeld factor at HSE06's harmonic mean mass. That analysis is by our own code. There is no spin–orbit coupling, dispersion term, vibrational entropy or narrowing of the gap by vibrations.", "lab_check": {"result": "This kind missed most of the marks that were set before it was compared with measurements. Only its levels passed. The figures are HSE06's, mostly for Si, Ge and GaN, and no gate oxide or silicon nitride was checked.", "levels": "Passed in HSE06 and DD-r²SCAN, and missed in the other two. 55 of 57 were found, and missed by 0.13 eV on average (10% of the gap), and by up to 0.67. DD-r²SCAN's missed by 0.13, HISS's by 0.18 and r²SCAN's by 0.28. Differences within a host missed by 0.14 eV, which is 90% of their mean size, though those over 0.2 eV had the right sign in 93% of pairs. The only three in oxides (Ga₂O₃ and ZnO) were all about 0.4 eV too shallow (34 to 71% of their depth). HSE06's gaps of GaN and AlN are 8% too narrow, and the other hybrids' 5 to 16% too wide. Oxides' gaps may be further off.", "relaxation_energies": "Missed. 20 were too large by 0.17 eV on average (53% of the measured mean), as an offset and not a factor, and the other hybrids' were larger still. In GaN about 0.07 eV of that comes from how the measured ones are defined. Changes within a host were good to 28%, and those over 0.1 eV had the right sign in 96% of pairs. Ten phonon energies were 37% too low, largely as they leave out the ions beyond the cell.", "light": "Missed. All 16 energies were too low, by 0.45 eV on average (17%; DD-r²SCAN's missed by 12% and HISS's by 11%) and by up to 1.3 in ZnO, though changes over 0.2 eV within a host all had the right sign. Ten widths in GaN were within 11% on average, but their order was unreliable.", "cross_sections": "Missed badly. 30 of 44 got a value. The 16 that release under three times their relaxation energy were off by a median factor of 10, and by up to 10⁵. The other 14 were off by a median factor of about 6,000, and by up to 10¹⁰ or more, nearly all too low, as were all 7 at attractive centres.", "barriers": "Missed. The cross-sections' own had a value for only 11, which missed by 0.02 eV on average, or as much as their size. Of the 16 classical barriers on the curves, 8 were under 0.1 eV, and the rest were 0.12 to 2.3 eV. So a high barrier or a small cross-section here doesn't show that the real capture is slow."}, "known_error": "A random sample, of 69 levels of 25 defects, was repeated in HSE06 in a cell about twice as large, at one k-point. In gaps over 2 eV the levels moved by 0.3% of the gap on average, the relaxation energies by 1.5% of their mean and the barriers by 5% of theirs. In narrower gaps those were 1.3%, 7% and 27%, the last mostly in a few cases. Cross-sections typically moved under twofold, but at worst by over 10⁵ (in Ge). By the later, fuller set of those repeats, about one in nine distances between the minima, and one in seven Huang–Rhys factors, moved by 10% or more. Searching 26 crossings in all coordinates changed their barriers by about 20% of their mean, and lowered 5 by over 0.1 eV. In a small cell, VASP's HSE06 repeated 172 sums of the two relaxation energies to 0.3% of their mean in the wider gaps, and to 0.5% in the narrower. In one more it ended in another electronic state, and was 55% higher. A barrier that rests on an extended curve is rough. Searching 47 defects again, with three times the random moves, found a state that was over 0.1 eV lower at 5 of their 154 stable charges (3%), all in oxides.", "definitions": "Q is the mass-weighted distance along the straight line from the higher charge's minimum (x = 0) to the lower's (x = 1). A charge's relaxation energy is its energy at the other's structure above its own minimum. Its phonon energy is from the cell's curvature along Q about that minimum, and its Huang–Rhys factor counts the phonons in its relaxation. A barrier on the curves is the least classical energy at which the two states meet, with the carrier at its band's edge. Tunnelling or a crossing off the line can make a real activation energy far lower, and a repulsive centre's field adds to it. Marcus's is (released − λ)²/4λ, for the mean relaxation energy λ, where the two are within twofold. A capture is inverted if it releases more than the final charge's relaxation energy. Light's energies are vertical ones, between the level and that band's edge. They're given where they lie in the gap and both charges keep the carrier on the defect, and don't show that it glows. A width is at half height, for a Gaussian. It takes one vibration along the line for all those in the cell, and so is narrower than they would give wherever soft and stiff ones both take part. A cross-section is for direct capture by many phonons alone, into one final structure, and is the coefficient over √(3kT/m), with the density-of-states mass. It leaves out capture through excited or hydrogen-like states, other vibrations, Auger capture and light, so a real one can be far larger. The carrier is taken to be in its band, though many oxides trap holes by themselves. A host's atom between the sites, with an empty site beside it, has sometimes just swung aside by about 1 Å, with its bonds whole. A small v is a vacancy.", "notes_with_values_in_HSE06_unless_they_name_another_method": ["In this host HSE06 traps a hole with no defect, about 0.35 eV from its band's edge. So a defect binds one only by as much as its level is deeper than that.", "Some of these results are doubtful; see the notes after them."], "band_gap_eV": {"HSE06": 5.62, "DD-r²SCAN": 6.33, "HISS": 6.49, "r²SCAN": 4.47}, "level_above_valence_band_eV": {"HSE06": 2.44, "DD-r²SCAN": 2.66, "HISS": 3.02, "r²SCAN": 1.42}, "distance_between_the_minima_u½Å": {"HSE06": 6.03, "DD-r²SCAN": 6.02, "HISS": 6.05, "r²SCAN": 6.08}, "longest_move_of_an_atom_Å": {"HSE06": 0.72, "DD-r²SCAN": 0.72, "HISS": 0.74, "r²SCAN": 0.7}, "part_of_each_relaxation_energy_from_ions_beyond_the_cell_eV": 0.29, "states": [{"charge": 2, "net_spin_μB": 0, "structure_in_HSE06": "One S lies on a 3-fold site of O, with 1 O at 1.67 Å, 2 Hf at 2.41 to 2.44 Å and 2 Zr at 2.54 to 3.06 Å. Of the host's other atoms, these have drawn apart: Hf–O from 2.14 to 3.11 Å.", "relaxation_energy_eV": {"HSE06": 2.63, "DD-r²SCAN": 2.68, "HISS": 3.12, "r²SCAN": 1.92}, "phonon_energy_meV": {"HSE06": 58, "DD-r²SCAN": 58, "HISS": 61, "r²SCAN": 54}, "Huang_Rhys_factor": {"HSE06": 44.0, "DD-r²SCAN": 45.0, "HISS": 50.0, "r²SCAN": 33.0}}, {"charge": 1, "net_spin_μB": 1, "structure_in_HSE06": "One S lies on a 3-fold site of O, with 2 Hf at 2.37 to 2.46 Å, 1 Zr at 2.49 Å and 8 O at 2.61 to 3.01 Å.", "relaxation_energy_eV": {"HSE06": 2.78, "DD-r²SCAN": 2.93, "HISS": 3.04, "r²SCAN": 2.76}, "phonon_energy_meV": {"HSE06": 26, "DD-r²SCAN": 27, "HISS": 28, "r²SCAN": 26}, "Huang_Rhys_factor": {"HSE06": 100.0, "DD-r²SCAN": 100.0, "HISS": 100.0, "r²SCAN": 99.0}}], "electron_capture": {"reaction": "S_O(+2) + e⁻ → S_O(+1)", "centre": "attractive", "energy_released_eV": {"HSE06": 3.17, "DD-r²SCAN": 3.67, "HISS": 3.48, "r²SCAN": 3.05}, "barrier_rests_on_an_extended_curve_in": "HSE06, DD-r²SCAN, HISS and r²SCAN", "barrier_on_the_curves_eV": {"HSE06": 0.02, "DD-r²SCAN": "0.1 to 0.2, by where the extension begins", "HISS": 0.02, "r²SCAN": 0.01}, "Marcus's_barrier_eV": {"HSE06": 0.02, "DD-r²SCAN": 0.07, "HISS": 0.01, "r²SCAN": 0.05}, "emitted_light_eV": {"HSE06": 0.4, "DD-r²SCAN": 0.74, "HISS": 0.44, "r²SCAN": 0.29}, "doubts_on_the_cross_section": "The coupling along the line is very weak, as it is where symmetry forbids it, so other vibrations, or a band just past the edge, may carry the capture. An attractive centre often captures much faster through its hydrogen-like states.", "direct_multiphonon_cross_section_at_300_K_cm²": {"HSE06": 6.9e-15, "HISS": 6.2e-15, "r²SCAN": 9.1e-15}, "its_range_among_the_hybrids_in_decades": 0.0, "in_HSE06": {"coupling_eV_per_u½Å": 0.0027, "coupling_taken_at": "S_O(+1)", "Sommerfeld_factor_at_300_K": 18.0, "coefficient_at_300_K_cm³_per_s": 6e-08, "cross_section_cm²": {"150 K": 1.4e-14, "450 K": 4.6e-15}, "its_activation_energy_near_300_K_eV": -0.03}}, "hole_capture": {"reaction": "S_O(+1) + h⁺ → S_O(+2)", "centre": "repulsive", "energy_released_eV": {"HSE06": 2.44, "DD-r²SCAN": 2.66, "HISS": 3.02, "r²SCAN": 1.42}, "barrier_on_the_curves_eV": {"HSE06": 0.01, "DD-r²SCAN": 0.0, "HISS": 0.0}, "Marcus's_barrier_eV": {"HSE06": 0.01, "DD-r²SCAN": 0.0, "HISS": 0.0, "r²SCAN": 0.09}, "absorbed_light_that_frees_the_carrier_eV": {"HSE06": 5.22, "DD-r²SCAN": 5.6, "HISS": 6.05, "r²SCAN": 4.18}, "doubts_on_the_cross_section": "The coupling was taken at a minimum beyond the stretch over which the curves follow one orbital, so it may be another orbital's.", "direct_multiphonon_cross_section_at_300_K_cm²": {"HSE06": 8.4e-17, "DD-r²SCAN": 1.1e-16, "HISS": 1e-16, "r²SCAN": 1.2e-18}, "its_range_among_the_hybrids_in_decades": 0.1, "in_HSE06": {"coupling_eV_per_u½Å": 0.0066, "coupling_taken_at": "S_O(+2)", "Sommerfeld_factor_at_300_K": 0.016, "coefficient_at_300_K_cm³_per_s": 6.2e-10, "cross_section_cm²": {"150 K": 2.8e-17, "450 K": 1.3e-16}, "its_activation_energy_near_300_K_eV": 0.03}}, "agreement_between_methods": {"the_level_lies": {"in the gap's lower half": "HSE06, DD-r²SCAN, HISS and r²SCAN"}, "the_lower_barrier_on_the_curves_is": {"neither, within 0.05 eV or both too high": "HSE06 and HISS", "the electron's": "r²SCAN"}, "the_electron's_capture_is": {"inverted": "HSE06, DD-r²SCAN, HISS and r²SCAN"}, "the_hole's_capture_is": {"not inverted": "HSE06, DD-r²SCAN, HISS and r²SCAN"}, "range_of_λ_among_the_hybrids_as_percent_of_its_mean": 13}, "atoms_in_HSE06": {"orbital_that_takes_the_carrier": "By Löwdin's projections at x = 0.5 and one k-point, which can make like atoms differ, it has 51% on S1 (mostly p), 25% on O1 (mostly p) and 6% on O4 (mostly p), and 2% on the half of the atoms that is furthest from the defect.", "bonds_and_near_distances_that_change_most_Å_from_+2_to_+1": ["S1–O1 1.673 → 2.735", "Hf4–O1 3.109 → 2.252", "Hf3–S1 3.778 → 3.473", "Zr2–S1 3.060 → 3.362", "Zr3–S1 3.529 → 3.269", "Hf2–O6 2.056 → 2.184"], "columns": "atom | place at x = 0, in Å from the defect's middle | move to x = 1, in Å | moments at x = 0 and 1, in μB | Bader charges likewise", "nearest_atoms": ["S1 | 0.00 0.00 0.00 | 0.33 0.18 0.13 | 0.00 0.58 | -0.06 -0.69", "O1 | -1.65 -0.28 -0.11 | -0.69 -0.14 0.12 | 0.00 0.10 | -1.26 -1.34", "Hf1 | 1.25 -1.88 0.84 | -0.03 -0.02 0.00 | 0.00 0.01 | 2.67 2.66", "Hf2 | -1.66 1.56 0.89 | -0.07 -0.18 -0.10 | 0.00 0.03 | 2.68 2.70", "Zr1 | 0.79 1.30 -2.04 | -0.01 0.00 -0.01 | 0.00 0.01 | 2.67 2.65", "O2 | -0.47 -2.59 -0.56 | 0.01 0.07 0.06 | 0.00 0.02 | -1.37 -1.38", "O3 | -0.50 2.61 -0.57 | -0.04 -0.03 -0.01 | 0.00 0.00 | -1.38 -1.38", "O4 | 2.70 -0.54 0.03 | 0.12 -0.05 0.03 | 0.00 0.09 | -1.36 -1.34", "O5 | 2.09 2.13 -0.58 | 0.00 0.02 -0.01 | 0.00 0.05 | -1.39 -1.37", "Zr2 | -1.80 -1.55 -1.94 | -0.06 0.07 0.13 | 0.00 0.00 | 2.74 2.75", "O6 | -0.32 2.65 2.01 | -0.04 -0.05 -0.03 | 0.00 0.01 | -1.37 -1.39", "Zr3 | 0.72 1.14 3.26 | -0.02 0.01 -0.03 | 0.00 0.01 | 2.75 2.75", "Hf3 | 1.10 3.55 0.70 | -0.04 -0.01 0.00 | 0.00 0.00 | 2.79 2.79", "Hf4 | -4.31 -1.58 0.81 | 0.14 0.08 -0.06 | 0.00 0.01 | 2.76 2.78"]}, "curves_in_HSE06": {"columns": "x | Q in u½Å | the cell's energy in eV above its own minimum, of S_O(+2) | of S_O(+1). Brackets mark a point that the curve leaves out, as one charge's electrons are changing their state there or before it, and a dash one that wasn't obtained.", "points": ["-0.32 | -1.96 | 2.670 | –", "-0.26 | -1.56 | 1.453 | –", "-0.18 | -1.11 | 0.627 | –", "-0.13 | -0.81 | 0.296 | (3.204)", "0.00 | 0.00 | 0.000 | (2.490)", "0.17 | 1.01 | 0.255 | 1.624", "0.33 | 2.01 | 0.760 | 0.956", "0.50 | 3.02 | 1.285 | 0.509", "0.67 | 4.02 | 1.729 | 0.230", "0.83 | 5.03 | 2.069 | 0.064", "1.00 | 6.03 | 2.341 | 0.000", "1.26 | 7.58 | 2.852 | 0.241", "1.39 | 8.36 | 3.323 | 0.653", "1.52 | 9.20 | 4.163 | 1.466", "1.65 | 9.94 | 5.381 | 2.677"]}, "host_crystal": {"primitive_cell_Å": ["0.0000 5.0511 0.0000", "-0.0077 0.0000 5.0781", "5.2654 0.0000 -0.0080"], "supercell_matrix": [[-2, 1, -1], [1, -2, -1], [-1, -2, 1]], "nearest_image_Å": 12.5, "means_over_directions_in_r²SCAN": {"optical_permittivity": 4.88, "static_permittivity": 23.6, "mean_longitudinal_optical_phonon_meV": 83}, "masses_of_one_band_and_valley_in_HSE06": {"electron": {"density_of_states": 1.8, "harmonic_mean": 1.8}, "hole": {"density_of_states": 2.5, "harmonic_mean": 1.7}}}, "notes_on_the_results": {"notes_with_values_in_HSE06_unless_they_name_another_method": ["At the other charge's structure S_O(+2) has a lower electronic state than the one whose values are given: by 0.09 eV in HSE06 (net spin 0 μB), 0.15 eV in DD-r²SCAN (net spin 0 μB) and 0.17 eV in HISS (net spin 0 μB).", "This S_O(+1) lies 0.04 eV above the lowest that was found at that charge. The level between the two charges' lowest states is at 2.40 eV from the valence band's edge.", "S_O(+1) is never the lowest charge (a negative U), by at least 0.44 eV: +2 and 0 are equal at 1.96 eV from the valence band's edge.", "In HSE06 and r²SCAN the carrier changes its orbital on the defect between the minima. The curves keep to one orbital, so barriers beyond that change are less sure.", "In HSE06, DD-r²SCAN, HISS and r²SCAN an atom moves by over 0.6 Å, so one straight vibration describes the change only roughly.", "In DD-r²SCAN and HISS the curves leave out one or more points at or between the minima, from where the energy or slope breaks from their trend, so barriers beyond that are less sure."]}, "run_times": ["HSE06 relaxation and search for lower electronic states in our DFT code, 3 runs (144 atoms): 28 to 38 s each on one H100.", "HSE06 in our DFT code: both charges' relaxations, the points of both curves, and the searches for lower electronic states (144 atoms): 236 s on one H100.", "HSE06 relaxation of the perfect supercell, and band edges in the primitive cell, in our DFT code (144 atoms): 24 s on one H200.", "HSE06 electron–phonon couplings with the band edges in our DFT code (144 atoms): 141 s on one H100.", "DD-r²SCAN in our DFT code: both charges' relaxations, the points of both curves, and the searches for lower electronic states (144 atoms): 312 s on one H100.", "DD-r²SCAN relaxation of the perfect supercell, and band edges in the primitive cell, in our DFT code (144 atoms): 24 s on one H200.", "HISS in our DFT code: both charges' relaxations, the points of both curves, and the searches for lower electronic states (144 atoms): 370 s on one H100.", "HISS relaxation of the perfect supercell, and band edges in the primitive cell, in our DFT code (144 atoms): 34 s on one H200.", "r²SCAN in our DFT code: both charges' relaxations, the points of both curves, and the searches for lower electronic states (144 atoms): 1,100 s on 32 vCPUs (AMD EPYC 9755).", "r²SCAN relaxation of the perfect supercell, and band edges in the primitive cell, in our DFT code (144 atoms): 17 s on 32 vCPUs (AMD EPYC)."]}